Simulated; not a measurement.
{"formula": "KBa2P5", "space_group": "Cmc2_1", "property": "refractive index and optical absorption", "method": {"name": "r²SCAN+rVV10 by independent particles, moved to HSE06's gap, without excitons, local fields, phonons or spin–orbit coupling", "program": "dft", "known_error": "In our tests on 54 crystals with direct gaps over 1.2 eV, it missed the refractive index measured below the gap by 3% on average, while Abbe numbers were about a quarter too high, and absorption near the edge was often only half the measured."}, "notes": ["The onsets share the error of HSE06's gap. In our tests on 150 semiconductors to which it gave 1 to 4 eV, HSE06 missed the measured gap by 0.3 eV on average, and was up to about 1 eV too narrow in ionic ones."], "caution": "Some of these results are doubtful; see the notes after them.", "structure": {"cell": {"a": 7.384, "b": 10.249, "c": 11.395}, "sites": [["K", "4a", 0, 0.2434, 0], ["Ba", "4a", 0, 0.1409, 0.3757], ["Ba", "4a", 0, 0.4077, 0.6677], ["P", "4a", 0, 0.0667, 0.6593], ["P", "8b", 0.1548, 0.4395, 0.3992], ["P", "8b", 0.2448, 0.1576, 0.7356]], "relaxed_in": "r²SCAN+rVV10", "starting_structure": "a guess, made by putting other elements into another crystal's structure, and relaxing or resizing it with learned potentials"}, "values": {"refractive_index_at_long_wavelengths": 2.88, "electronic_permittivity": 8.27, "refractive_index_at_589_nm": 3.18, "refractive_index_at_589_nm_by_polarisation": {"along a": 3.69, "along b": 2.66, "along c": 3.12}, "birefringence_at_long_wavelengths": 0.514, "birefringence_at_589_nm": 1.022, "abbe_number": null, "onset_of_direct_absorption_at_1_per_μm_eV": 1.6, "onset_above_band_gap_eV": 0.45, "onset_of_direct_absorption_at_10_per_μm_eV": 1.84, "direct_absorption_at_589_nm_per_μm": 9.8, "efficiency_of_an_ideal_solar_cell_0.5_μm_thick_by_direct_absorption_percent": 19.8}, "ground_state": {"method": "r²SCAN+rVV10", "program": "dft", "energy_above_hull_meV_per_atom": 7, "magnetic_order": "none"}, "notes_on_the_results": {"notes": ["Every transition is moved up by 0.43 eV, which makes the least direct gap 1.40 eV, as in HSE06. The band gap in HSE06 is 1.15 eV, and without phonons nothing is absorbed between the two.", "The transition across r²SCAN+rVV10's least direct gap, at Γ, is forbidden or nearly so: its Kane energy 2|p|²/m is under 0.01 eV. The first transition at that point whose mean Kane energy is 1 eV or more lies 1.63 eV higher.", "Some polarisation reaches 1 per μm at 1.57 eV, and at 1.67 eV all of them do, a spread of 0.09 eV. By axis, it is first reached at 1.67 eV along a, 1.67 eV along b and 1.57 eV along c.", "Up to 8 eV, the mean ε₂, smoothed by 0.1 eV, has peaks of 8.4 at 3.1 eV, 9.2 at 4.5 eV and 8.3 at 6.6 eV.", "Light of 589 nm lies above the direct gap, so the index there is the real part of a complex one, which we haven't tested and which can change fast with the wavelength. The mean index rises by 0.3181 from 656 to 486 nm, for an Abbe number of 6.9, which doesn't count, since the crystal absorbs at or near those wavelengths.", "Sunlight (AM1.5G) offers 42.5 mA/cm² above the band gap of 1.15 eV, of which a film 500 nm thick on a mirror, with no reflection at its front, absorbs 25.6 by direct transitions. With only the radiative loss of a perfect absorber with that gap, a film's efficiency would be 19.8%.", "The remaining notes are on the crystal's structure and ground state.", "At its size, the gap in r²SCAN+rVV10 is typically 20 to 40% too narrow, by our tests, and can be under half the real one."]}, "run_times": {"this_property": ["HSE06 single point with band energies (16 atoms, 63 k-points, bands at 8 k-points): 29 s on 32 vCPUs (AMD EPYC).", "r²SCAN+rVV10 single point with independent-particle optics (16 atoms, 96 k-points, 48-point k-mesh for the optics, 152 bands, k·p interpolation between the k-points): 59 s on 16 vCPUs (Intel Xeon).", "r²SCAN+rVV10 single point with independent-particle optics (16 atoms, 96 k-points, 1 k-point for the optics, 45 empty bands): 37 s on 16 vCPUs (Intel Xeon).", "Together these used 41 vCPU-minutes."]}}